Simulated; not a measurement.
{"formula": "Ge3N4", "space_group": "P6_3/m", "property": "doping limits", "method": {"name": "r²SCAN supercells of the charged native defects, at one k-point, corrected for their size, and set against HSE06's band edges", "program": "VASP 6.6.1, with our DFT code for the band edges and the permittivity, and pydefect 0.10.1 for the correction", "known_error": "Where two crystals' limits differed by 0.75 eV or more, the one with the lower value had reached the higher measured carrier density in 26 of 26 p-type pairs, mostly against three oxides, and 36 of 47 n-type ones, and in wide gaps the limits can be too hopeful by 0.7 eV or more."}, "notes": ["The limits are from vacancies of Ge and N; interstitial Ge and N; the antisites N on Ge and Ge on N. Net charges are in brackets, with any spin. With its electrons paired, each is taken at its usual charges, or, if it has none, at growing charges of both signs, up to one that is too great for it, and beyond 4 only as far as its ions' full charges lead. Unpaired electrons are tried where one of those states has a level for them. A listed state needn't be the defect's stable one anywhere in the gap, and at a high charge may include carriers that the host traps beside it. The supercell has 84 atoms, and its images lie 10.1 Å apart. There, at one mean-value k-point, away from Γ, VASP relaxed 82 defect structures with PBEsol, and then, with r²SCAN, each defect's best at each charge that it held. A relaxation stops, often at its first step in the second functional, once it is predicted to gain under 4 meV more in the first or 8 meV in the second, and that gain is counted. One that runs out of steps may have up to 50 meV left. The size correction (after Kumagai and Oba) uses a static permittivity of 9.2 to 9.4 by axis.", "A limit is the Fermi level at which the first of these native defects costs nothing, and says nothing of whether a dopant dissolves or is shallow.", "The remaining notes are on the crystal's structure and ground state.", "The gap in r²SCAN is typically 20 to 30% too narrow, by our tests."], "structure": {"cell": {"a": 8.044, "c": 3.08}, "sites": [["Ge", "6h", 0.1714, 0.4063, 0.25], ["N", "2c", "1/3", "2/3", 0.25], ["N", "6h", 0.3306, 0.3028, 0.25]], "relaxed_in": "r²SCAN", "starting_structure": "a calculated one from the Materials Project"}, "values": {"host_band_gap_eV": 3.7, "p_type_limit_above_valence_band_eV": 0.36, "n_type_limit_below_conduction_band_eV": -0.46, "growth_for_these_limits": "the one that needs the least gas"}, "ground_state": {"method": "r²SCAN", "program": "our DFT code", "energy_above_hull_meV_per_atom": 0, "magnetic_order": "none"}, "notes_on_the_results": {"notes": ["Aligned by the mean electrostatic potential, HSE06's valence-band top lies 0.63 eV below r²SCAN's, and its conduction-band bottom 0.33 eV above r²SCAN's, whose gap is 2.74 eV with the supercell's settings. The chemical potentials are bounded by the crystal's competing phases, calculated in our DFT code with r²SCAN at 0 K, and by N₂ at 1000 K and 1 bar, with free energies from CODATA and the NIST-JANAF tables. Any lower form of its own formula is ignored.", "p-type limit: 0.36 eV, counted from the valence-band top into the gap. With the Fermi level there, interstitial Ge (2+) costs nothing. This is with chemical potentials, counted from the elements at 0 K, of 0.00 eV for Ge and −0.29 eV for N, in equilibrium with elemental Ge. By these energies the crystal can't form from N₂ at 1000 K and 1 bar (−1.03 eV for N), so the growth that needs the least of that gas is taken, whether or not it is the best. For p-type doping it is usually the worst.", "In that growth, with the Fermi level at the valence-band top, the formation energies, in the order in which the donors would pin it, are −0.71 eV for interstitial Ge (2+), −0.45 eV for Ge on N (3+), 0.18 eV for Ge on N (4+, spin 1/2), 0.85 eV for Ge on N (5+), 0.35 eV for the N vacancy (+), 1.58 eV for interstitial N (3+), 1.23 eV for Ge on N (2+, spin 1/2), 2.54 eV for interstitial N (2+, spin 1/2), 1.53 eV for Ge on N (+), 1.56 eV for interstitial Ge (+, spin 1/2), 3.26 eV for interstitial N (+) and 6.95 eV for N on Ge (+). Where a defect costs more at a greater charge, by these energies it never takes that charge with the Fermi level in the gap. Interstitial Ge (2+) has 6 N at 2.50 to 2.56 Å and 6 Ge at 3.01 to 3.05 Å.", "n-type limit: −0.46 eV, counted from the conduction-band bottom into the gap, and so inside the band. Only with the Fermi level there would the N vacancy (3−) cost nothing. This is in the same growth.", "In that growth, with the Fermi level at the conduction-band bottom, the formation energies, in the order in which the acceptors would pin it, are 1.39 eV for the N vacancy (3−), 1.78 eV for interstitial N (3−), 1.20 eV for the N vacancy (2−, spin 1/2), 2.56 eV for the Ge vacancy (4−), 3.36 eV for the Ge vacancy (3−, spin 1/2), 1.37 eV for the N vacancy (−), 3.03 eV for interstitial N (2−, spin 1/2), 7.62 eV for N on Ge (5−), 6.50 eV for N on Ge (4−, spin 1/2), 5.49 eV for N on Ge (3−), 2.55 eV for Ge on N (−), 5.50 eV for N on Ge (2−, spin 1/2), 3.41 eV for interstitial N (−) and 6.41 eV for N on Ge (−). Where a defect costs more at a greater charge, by these energies it never takes that charge with the Fermi level in the gap. Around the N vacancy (3−), its 3 nearest Ge (at first 1.84 Å away) move about 0.25 Å inwards.", "HSE06 often falls short in a gap this wide. DD-RSH-CAM, a hybrid whose exact exchange follows the crystal's screening in r²SCAN, puts the band edges 4.4 eV apart, by our DFT code and without spin–orbit coupling. With its edges in place of HSE06's, the same defects would give a p-type limit of 0.87 eV and an n-type limit of −0.25 eV. In our tests on four oxides and nitrides, published n-type limits lay within about 0.2 eV of DD-RSH-CAM's, and three p-type ones between the two hybrids'.", "The N vacancy (3+), the N vacancy (2+), interstitial Ge (4+), interstitial Ge (3+), N on Ge (3+), N on Ge (2+), Ge on N (7+) and Ge on N (6+) are left out, since each doesn't hold that charge here, and takes electrons from the valence band or from distant atoms. N on Ge (7−), N on Ge (6−), Ge on N (3−) and Ge on N (2−) are left out, since each doesn't hold that charge here, and gives electrons to the conduction band or to distant atoms. Whether a defect holds a charge was tested only in PBEsol or r²SCAN, so a state that is left out might be held with the Fermi level between r²SCAN's band edge and HSE06's. Both limits lie beyond r²SCAN's own band edges, so such a state could pin the Fermi level sooner."]}, "run_times": {"this_property": ["Our DFT code, r²SCAN single point (14 atoms, 72 k-points): 7 s on 4 vCPUs (AMD EPYC).", "Our DFT code, HSE06 single point (14 atoms, 72 k-points): 19 s on 16 vCPUs (AMD EPYC).", "Our DFT code, r²SCAN single point with band energies (14 atoms, 160 k-points, bands at 4 k-points): 11 s on 4 vCPUs (AMD EPYC).", "Our DFT code, r²SCAN DFPT Γ-point phonons, permittivity and Born charges with their ground state (14 atoms, 144 k-points, further k-points of its own for the field's response): 40 s on 16 vCPUs (AMD EPYC).", "pydefect, finite-size charge corrections, 108 runs: 2 to 4 s each on 4 vCPUs (AMD EPYC), summing to 4.1 min.", "Our DFT code, r²SCAN DFPT permittivity and Born charges with their ground state (14 atoms, 144 k-points, further k-points of its own for the field's response): 13 s on 16 vCPUs (AMD EPYC).", "Our DFT code, RPA@r²SCAN dielectric matrix at one q-point with its ground state (14 atoms, 3 k-points, 720 empty bands, 150 eV screening cutoff): 8 s on 16 vCPUs (AMD EPYC).", "Our DFT code, DD-RSH-CAM single point (14 atoms, 72 k-points): 27 s on 16 vCPUs (AMD EPYC).", "Its runs, timed or not, include those on the perfect crystal, and any on an element, but not those behind its hull of competing phases."]}}